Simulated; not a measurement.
{"reaction": "Ba(NEt2)2 → BaH(NEt2) + EtN=CHMe", "what": "β-Hydride elimination from NEt2 in bis(diethylamido)barium, in the gas", "ligands": {"NEt2": "diethylamido"}, "about": "Each species is calculated as one uncharged molecule in vacuum, in its lowest form found, whatever its form in a real solid, liquid or vapour. Molecules are chosen to fill series, and some have never been made.", "series": ["β-Hydride elimination from NEt2 in M(NEt2)2, in the gas", "β-Hydride elimination from X in BaX2, in the gas"], "method": {"program": "The DFT code, in Gaussian basis sets, with all electrons and scalar relativity (X2C).", "structures": "Shapes, conformers and spins were searched with the learned potential OrbMol-v2. The lowest few of each spin were then relaxed in PBE0-D3(BJ), which also gave the harmonic vibrations. That used x2c-TZVPPall on C and H, and the energies' basis on other atoms.", "energies": "Single points on those structures, each with a search for lower electronic states, in x2c-TZVPPall (quadruple zeta from K on) with added diffuse functions, and with no counterpoise correction. Open shells are unrestricted, and so is a singlet where that lowers it. Each species has the spin that is lowest in ωB97M-V, which is the main method. ωB97M(2) is a double hybrid.", "CCSD(T)": "On restricted Hartree–Fock orbitals, in x2c-TZVPPall, plus MP2's change on going to x2c-QZVPPall with added diffuse functions. Hf to Hg instead have cc-pwCVTZ-PP and cc-pwCVQZ-PP, with core potentials. The valence is correlated, with any shells just under it, and the rest is frozen. It isn't extrapolated to a complete basis.", "thermal_terms": "An ideal gas at 1 bar, of rigid rotors with PBE0-D3(BJ)'s unscaled harmonic vibrations. The entropy of modes under about 100 cm⁻¹ is damped by Grimme's formula. Only one conformer counts, so entropies and free energies of floppy molecules are rough. All the methods share these terms, and the spin–orbit shift.", "charges_and_bond_orders": "Intrinsic charges and spin populations come from the DFT code's own form of intrinsic atomic orbitals, and bond orders are Wiberg–Mayer indices in similar orbitals.", "spin_orbit_coupling": "Its shift is that of self-consistent two-component PBE0, in a triple-zeta basis with spin–orbit core potentials on heavy atoms. A light degenerate radical has its first-order lowering instead, and a free F, Cl or Br atom has its hydride's shift plus that lowering (an atom's from the DFT code's built-in PBE atom)."}, "check_against_measurements": "This kind of step is unchecked, as the check had no such case. On 16 measured enthalpies of reductive elimination (of H2, CH4, SiH4 or a halogen, mostly from groups 13 and 14), ωB97M-V is off by a mean of 11 kJ/mol (3.7%), and passes the marks that were set beforehand.", "check_of_the_search": "Of 139 random reactions that were searched again, with 2.5 times the effort and other random starts, 0 of 263 species and 2 of 32 saddles came out over 4 kJ/mol lower. The largest fall in a barrier was 41 kJ/mol (13%). The reaction enthalpies moved by a mean of 0.1 kJ/mol (0.04%). That leaves out 1 whose repeat hadn't ended.", "products_less_reactants": {"enthalpy_at_298_K_kJ_per_mol": {"ωB97M-V": 153.3, "PBE0-D3(BJ)": 164.1, "r²SCAN-D4": 160.2, "ωB97M(2)": 158.3, "CCSD(T)": 156.9}, "agreement": "The 5 values agree on its sign. They span 11 kJ/mol, or 7% of ωB97M-V's.", "its_parts_kJ_per_mol": {"ωB97M-V electronic energy": 172.5, "spin–orbit shift": 0.2, "PBE0-D3(BJ) zero-point energy": -19.8, "heating to 298 K": 0.5}, "PBE0-D3(BJ)_entropy_at_298_K_J_per_mol_K": 188, "ωB97M-V_Gibbs_energy_at_1_bar_kJ_per_mol": {"298 K": 97, "500 K": 55, "700 K": 13}, "D3(BJ)_dispersion's_part_of_PBE0's_value_kJ_per_mol": 19.2}, "barrier": {"path": "One step, in the reactant's spin, in which a hydrogen moves from the ligand's β carbon to the centre, through a four-membered ring. No other mechanism was searched, and one may be faster.", "search": "It's the lowest found in 48 tries with the learned potential OrbMol-v2, refined in PBE0-D3(BJ). It was followed downhill to both sides in PBE0-D3(BJ) too. ", "check_against_measurements": "This reaction counts as unchecked, as the check had too few cases like it. A check on 9 measured activation energies (of β-hydride elimination from alkyls of B, Al and Ga, and of the decay of SiH4, Si2H6 and GeH4) missed its marks, as only 5 gave a saddle in PBE0. With ωB97M-V added for such saddles, 9 of the same cases give one, and ωB97M-V is off by a mean of 10 kJ/mol (6.3%), and most on Si2H6, whose saddle lies under its products. Its changes between like molecules are 83% off, and too few are clear for a verdict.", "notes": ["In enthalpy the saddle lies below the separate products, so parting those takes more than this barrier."], "from_the_separate_reactants_to_the_saddle_without_tunnelling": {"enthalpy_at_298_K_kJ_per_mol": {"ωB97M-V": 81.8, "PBE0-D3(BJ)": 94.9, "r²SCAN-D4": 88.5, "ωB97M(2)": 87.8, "CCSD(T)": 86.8}, "agreement": "The 5 values agree on its sign. They span 13 kJ/mol, or 16% of ωB97M-V's.", "its_parts_kJ_per_mol": {"ωB97M-V electronic energy": 98.2, "spin–orbit shift": 0.1, "PBE0-D3(BJ) zero-point energy": -16.1, "heating to 298 K": -0.3}, "PBE0-D3(BJ)_entropy_at_298_K_J_per_mol_K": -8, "ωB97M-V_Gibbs_energy_at_1_bar_kJ_per_mol": {"298 K": 84, "500 K": 85, "700 K": 86}, "D3(BJ)_dispersion's_part_of_PBE0's_value_kJ_per_mol": 0.5}, "saddle_in_PBE0-D3(BJ)": {"imaginary_wavenumber_cm⁻¹": 125, "breaking": [{"bond": "C–H", "length_Å": 2.635, "order": 0.07}, {"bond": "Ba–N", "length_Å": 2.752, "order": 0.11}], "forming": [{"bond": "Ba–H", "length_Å": 2.344, "order": 0.42}], "moving_hydrogen's_intrinsic_charge_e": -0.75, "centre's_intrinsic_charge_e": 1.75, "atoms_Å": "Ba 0.000 0.000 0.000; C -1.986 2.864 0.044; C -2.203 1.980 1.219; N -2.408 0.727 1.117; C -2.689 -0.007 2.332; C -3.947 -0.841 2.184; H -1.201 3.587 0.261; H -1.725 2.301 -0.856; H -2.910 3.418 -0.150; H 0.404 1.742 1.516; H -2.273 2.473 2.195; H -2.769 0.666 3.195; H -1.839 -0.671 2.547; H -4.124 -1.436 3.081; H -4.814 -0.200 2.019; H -3.867 -1.517 1.331; C 1.781 2.228 -1.814; C 0.632 1.911 -2.756; N -0.164 0.825 -2.272; C -1.209 0.493 -3.191; C -2.077 -0.644 -2.679; H 2.454 1.368 -1.723; H 1.426 2.500 -0.811; H 2.379 3.066 -2.175; H 0.030 2.833 -2.895; H 1.050 1.695 -3.759; H -0.807 0.208 -4.183; H -1.868 1.363 -3.396; H -2.571 -0.375 -1.737; H -1.478 -1.548 -2.517; H -2.863 -0.902 -3.390"}}, "rates": {"method": "Transition-state theory for this one path, with no tunnelling or recrossing. It's capped where the step or its reverse would outrun the collisions of hard spheres 5 Å across. It's the forward rate alone, in the high-pressure limit, so a small molecule at a reactor's pressure can be far slower, and a surface far faster. The rates aren't checked against measurements, and an error of 10 kJ/mol changes one 8-fold at 300 °C. The methods share their entropies, whose error can be tenfold too, and isn't in the spread.", "200 °C": {"log10_of_the_rate_per_s": {"ωB97M-V": 3.0, "PBE0-D3(BJ)": 1.8, "r²SCAN-D4": 2.2, "ωB97M(2)": 2.4, "CCSD(T)": 2.6}, "spread_across_methods_in_powers_of_ten": 1.2, "in_ωB97M-V": {"set_by": "the products' parting", "ΔH_kJ_per_mol": 153, "log10_of_the_prefactor_of_exp(−ΔH/RT)_per_s": 19.8}}, "300 °C": {"log10_of_the_rate_per_s": {"ωB97M-V": 5.3, "PBE0-D3(BJ)": 4.1, "r²SCAN-D4": 4.7, "ωB97M(2)": 4.7, "CCSD(T)": 4.8}, "spread_across_methods_in_powers_of_ten": 1.2, "in_ωB97M-V": {"set_by": "the saddle", "ΔH_kJ_per_mol": 83, "log10_of_the_prefactor_of_exp(−ΔH/RT)_per_s": 12.8}}, "400 °C": {"log10_of_the_rate_per_s": {"ωB97M-V": 6.5, "PBE0-D3(BJ)": 5.5, "r²SCAN-D4": 6.0, "ωB97M(2)": 6.0, "CCSD(T)": 6.1}, "spread_across_methods_in_powers_of_ten": 1.0, "in_ωB97M-V": {"set_by": "the saddle", "ΔH_kJ_per_mol": 83, "log10_of_the_prefactor_of_exp(−ΔH/RT)_per_s": 12.9}}}, "species": [{"species": "Ba(NEt2)2", "name": "bis(diethylamido)barium", "formula": "C8H20BaN2", "spin": "singlet", "starts_relaxed": {"by the learned potential": 48, "by DFT, until clearly higher": 2}, "in_PBE0-D3(BJ)": {"bonds_to_the_centre": [{"ligand": "NEt2", "count": 1, "distances_Å": {"Ba–N": 2.394}, "bond_order": 0.37, "relaxed_force_constant_N_per_m": 139, "ligand's_intrinsic_charge_e": -0.95}, {"ligand": "NEt2", "count": 1, "distances_Å": {"Ba–N": 2.424}, "bond_order": 0.36, "relaxed_force_constant_N_per_m": 126, "ligand's_intrinsic_charge_e": -0.93}], "angles_degrees": {"N–Ba–N": [109]}, "centre's_charge_e": {"intrinsic": 1.89, "Bader": 1.48}, "dipole_moment_D": 5.49, "highest_filled_level_eV": -4.53, "orbital_gap_eV": 3.43, "zero_point_energy_kJ_per_mol": 713.9, "entropy_at_298_K_J_per_mol_K": 555, "strongest_harmonic_infrared_bands_[cm⁻¹,km/mol]": [[1221, 92], [2868, 266], [2880, 203], [2890, 562], [3117, 134]], "atoms_Å": "Ba 0.000 0.000 0.000; C -1.819 3.222 0.409; C -2.366 2.246 1.434; N -1.619 1.020 1.439; C -1.930 0.176 2.554; C -3.332 -0.434 2.564; H -0.789 3.501 0.653; H -1.811 2.778 -0.591; H -2.414 4.136 0.370; H -2.338 2.726 2.432; H -3.439 2.092 1.222; H -1.782 0.701 3.518; H -1.207 -0.666 2.583; H -3.471 -1.104 3.417; H -4.095 0.344 2.625; H -3.512 -1.000 1.645; C 2.025 2.236 -1.645; C 0.867 2.077 -2.616; N -0.060 1.088 -2.165; C -1.199 0.996 -3.024; C -2.205 -0.018 -2.504; H 2.564 1.288 -1.520; H 1.672 2.578 -0.665; H 2.751 2.973 -1.992; H 0.386 3.067 -2.739; H 1.282 1.836 -3.616; H -0.919 0.712 -4.058; H -1.717 1.970 -3.128; H -2.575 0.261 -1.510; H -1.760 -1.020 -2.451; H -3.077 -0.095 -3.156"}}, {"species": "BaH(NEt2)", "name": "(diethylamido)hydridobarium", "formula": "C4H11BaN", "spin": "singlet", "starts_relaxed": {"by the learned potential": 32, "by DFT, until clearly higher": 3}, "in_PBE0-D3(BJ)": {"bonds_to_the_centre": [{"ligand": "H", "count": 1, "distances_Å": {"Ba–H": 2.293}, "bond_order": 0.54, "relaxed_force_constant_N_per_m": 69, "ligand's_intrinsic_charge_e": -0.77}, {"ligand": "NEt2", "count": 1, "distances_Å": {"Ba–N": 2.393}, "bond_order": 0.39, "relaxed_force_constant_N_per_m": 137, "ligand's_intrinsic_charge_e": -0.96}], "angles_degrees": {"H–Ba–N": [112]}, "centre's_charge_e": {"intrinsic": 1.73, "Bader": 1.46}, "dipole_moment_D": 6.2, "highest_filled_level_eV": -4.79, "orbital_gap_eV": 3.58, "zero_point_energy_kJ_per_mol": 366.1, "entropy_at_298_K_J_per_mol_K": 412, "strongest_harmonic_infrared_bands_[cm⁻¹,km/mol]": [[106, 126], [315, 290], [1095, 743], [2892, 207], [2905, 318]], "atoms_Å": "Ba 0.000 0.000 0.000; H 1.399 -1.803 0.221; C 0.387 3.389 -0.554; C 0.707 2.775 -1.906; N 0.554 1.352 -1.895; C 0.894 0.776 -3.164; C 0.655 -0.724 -3.178; H -0.645 3.171 -0.254; H 1.068 3.015 0.222; H 0.493 4.475 -0.567; H 1.735 3.075 -2.185; H 0.056 3.252 -2.664; H 0.305 1.231 -3.984; H 1.950 0.966 -3.432; H 0.933 -1.167 -4.135; H -0.407 -0.952 -3.022; H 1.242 -1.239 -2.407"}}, {"species": "EtN=CHMe", "name": "N-ethylethanimine", "formula": "C4H9N", "smiles": "CC=NCC", "spin": "singlet"}], "run_times": ["search over shapes, conformers and spins, with the learned potential OrbMol-v2, 3 runs (14 to 31 atoms): 39 to 312 s each on 4 vCPUs (AMD EPYC).", "PBE0-D3(BJ) relaxations and vibrations, in the DFT code (31 atoms): 650 s on 16 vCPUs (Intel Xeon).", "single points in four functionals, with PBE0's charges and bond orders, in the DFT code, 2 runs (31 atoms): 175 to 245 s each on 16 vCPUs (AMD EPYC).", "PBE0-D3(BJ) relaxations and vibrations, in the DFT code (17 atoms): 284 s on 8 vCPUs (AMD EPYC).", "single points in four functionals, with PBE0's charges and bond orders, in the DFT code (17 atoms): 179 s on 8 vCPUs (AMD EPYC).", "PBE0-D3(BJ) relaxations and vibrations, in the DFT code (14 atoms): 23 s on 4 vCPUs (AMD EPYC).", "single points in four functionals, with PBE0's charges and bond orders, in the DFT code (14 atoms): 47 s on 4 vCPUs (AMD EPYC).", "PBE0 single points without and with spin–orbit coupling, in the DFT code, 2 runs (31 atoms): 13 s each on 16 vCPUs (AMD EPYC).", "CCSD(T) in a triple-zeta basis, and MP2 in a quadruple-zeta one, in the DFT code, 2 runs (31 atoms): 54 to 69 s each on one H200.", "PBE0 single points without and with spin–orbit coupling, in the DFT code (17 atoms): 14 s on 8 vCPUs (Intel Xeon).", "CCSD(T) in a triple-zeta basis, and MP2 in a quadruple-zeta one, in the DFT code, 2 runs (14 to 17 atoms): 19 to 297 s each on 16 vCPUs (AMD EPYC).", "PBE0 single points without and with spin–orbit coupling, in the DFT code (14 atoms): 5 s on 4 vCPUs (AMD EPYC).", "search for the saddle point, with the learned potential OrbMol-v2 (31 atoms): 461 s on 4 vCPUs (Intel Xeon).", "PBE0-D3(BJ) saddle search and vibrations, in the DFT code (31 atoms): 1,261 s on 16 vCPUs (AMD EPYC)."]}